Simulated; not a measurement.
{"material": "amorphous Ni₆₆W₃₄", "nominal_atomic_percent": {"Ni": 66.0, "W": 34.0}, "how_its_cells_were_made": "The learned potential PET-MAD-S 1.6 cooled 6 melts of about 100 atoms (starting temperature 2000 to 2300 K) at 18 to 160 K/ps, with its pressure corrected to DFT's, to 45% of their starting temperature, and then to 300 K in a few ps. VASP, in r²SCAN at one k-point, without spin, then relaxed each glass's atoms and volume at 0 K. So fast a quench leaves more disorder than a real glass has, and the composition may really crystallise or unmix.", "cell": "Number 2 of 6. One cell's values scatter about the glass's.", "atoms_in_the_cell": {"Ni": 66, "W": 34}, "structure": {"method": "A learned potential's quench, relaxed in r²SCAN by VASP.", "cubic_cell_side_angstrom": 10.734, "positions_angstrom": {"Ni": [[9.17, 4.69, 0.42], [5.4, 3.91, 9.17], [7.19, 3.0, 10.38], [9.46, 4.63, 4.96], [6.06, 0.56, 4.47], [2.83, 3.45, 2.07], [10.4, 10.57, 7.46], [0.82, 3.29, 0.52], [0.98, 4.64, 5.71], [5.45, 9.9, 10.44], [5.03, 3.98, 3.08], [8.21, 2.36, 5.07], [4.1, 10.33, 3.53], [9.24, 3.66, 2.69], [4.35, 5.81, 1.83], [2.04, 3.3, 7.48], [1.31, 6.15, 7.46], [5.36, 5.77, 7.59], [10.72, 8.05, 7.7], [4.01, 7.69, 3.37], [1.94, 0.73, 3.98], [4.82, 1.18, 0.9], [3.92, 1.27, 5.41], [9.0, 2.23, 0.85], [10.73, 0.73, 0.51], [6.91, 10.6, 8.65], [10.4, 9.51, 9.76], [4.87, 3.54, 0.74], [7.83, 8.33, 2.41], [0.46, 2.08, 2.48], [2.42, 7.38, 1.41], [3.84, 9.46, 1.47], [0.21, 2.71, 4.67], [9.41, 3.27, 9.33], [6.23, 10.26, 2.13], [5.84, 2.89, 5.07], [8.78, 10.45, 1.58], [4.95, 7.58, 5.99], [9.22, 8.94, 6.01], [5.73, 0.9, 6.79], [2.32, 7.3, 5.32], [2.87, 5.53, 3.71], [5.95, 8.76, 4.09], [9.96, 8.56, 3.77], [7.95, 6.75, 0.6], [0.84, 6.84, 3.24], [3.41, 1.17, 7.78], [4.29, 1.81, 3.14], [5.33, 1.53, 9.26], [6.35, 6.48, 2.96], [1.4, 7.28, 9.73], [5.1, 5.98, 10.24], [3.31, 0.17, 9.94], [9.07, 1.41, 3.08], [3.69, 8.22, 10.08], [3.24, 5.28, 6.27], [3.25, 5.05, 8.68], [8.62, 9.09, 8.27], [0.4, 5.89, 0.85], [9.78, 5.15, 7.42], [8.17, 0.46, 6.6], [8.2, 6.98, 7.28], [7.1, 0.77, 0.22], [7.31, 4.4, 3.81], [0.17, 10.46, 2.6], [0.96, 9.26, 5.75]], "W": [[3.41, 9.59, 5.72], [5.28, 5.4, 5.0], [7.46, 4.65, 6.41], [9.14, 6.15, 2.76], [7.79, 7.01, 4.86], [9.96, 2.59, 6.97], [3.33, 7.4, 7.81], [5.6, 7.83, 1.07], [8.02, 10.13, 4.04], [6.79, 2.15, 2.44], [6.77, 9.14, 6.47], [4.63, 9.72, 8.02], [7.51, 5.22, 9.1], [9.57, 6.92, 9.54], [1.87, 9.61, 8.27], [2.4, 1.11, 1.41], [10.49, 6.84, 5.51], [0.98, 1.42, 9.13], [2.66, 5.17, 0.27], [3.13, 2.7, 9.91], [2.83, 3.28, 4.7], [1.66, 9.51, 0.36], [6.35, 7.75, 8.96], [6.85, 4.72, 1.35], [0.7, 4.61, 9.21], [7.85, 9.13, 10.61], [4.54, 3.3, 7.06], [9.04, 0.84, 9.3], [1.5, 1.17, 6.36], [0.77, 4.47, 2.96], [1.95, 9.06, 3.25], [10.31, 8.16, 1.33], [7.3, 2.51, 7.85], [10.2, 0.35, 5.0]]}}, "density": {"method": "The volume that VASP's r²SCAN gave after the learned potential's quench.", "known_error": "Against 31 measured amorphous metals it was 3% high on average, and its root-mean-square error in a change was 9%.", "g_per_cm3": 13.6}, "resistivity": {"method": "Calculated by the Kubo–Greenwood formula, in r²SCAN without spin, by our plane-wave PAW DFT code, at 500 eV on a shifted 3×3×3 mesh. The formula's delta function is broadened to a half-width of 0.1 eV at 1/e of its height. The conductivity is averaged over the axes. The structure is VASP's relaxed one, with no thermal motion, so the temperature enters only by the Fermi function. Spin–orbit coupling, localisation beyond the cell, and a real sample's impurities, voids and surfaces are left out.", "known_error": "It narrowly missed our bar on 93 measured amorphous metals with under 40% of Mn, Fe and Co. It was about 10% low on average, and the root-mean-square error of the logarithm was 26% (32% among films), against 53% for one constant. By a split made afterwards, the 71 that are based on transition metals give 21% against 28%, with 83% of clearly different pairs in the right order, where our bar is 85%. All ten that measure over 300 µΩ cm came out at 0.4 to 0.7 of that. Only one of the 93 held nitrogen, and none was a boride or phosphide of an early transition metal.", "at_300_k_microohm_cm": 132.0, "at_other_broadenings_microohm_cm": {"0.05 eV": 136.0, "0.2 eV": 128.0, "0.4 eV": 129.0}, "notes_on_the_results": {"cautions": ["Among the checked alloys that were calculated at 100 to 200 µΩ cm, one constant did as well as this method (22%), so a small difference from another such alloy may not be real."]}}, "density_of_states": {"method": "Our sums over the same levels, in r²SCAN without spin, by our plane-wave PAW DFT code, each broadened by exp(−x²/s²) with s = 0.15 eV, and counting both spins.", "known_error": "It wasn't checked against measurements. A measured Sommerfeld coefficient is larger than the bare one, by the electrons' coupling to vibrations and spins.", "at_the_fermi_level_per_ev_and_atom": 0.9}, "run_times": ["r²SCAN ground state and Kubo–Greenwood sums in our DFT code (100 atoms): 257 s on 16 vCPUs (AMD EPYC)."]}